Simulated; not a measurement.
{"formula": "LaCuW2O8", "space_group": "P-1", "property": "quasiparticle band gap", "method": {"name": "G₀W₀ from r²SCAN with the DFT code's correction for the incomplete basis and the self-energy's off-diagonal terms, without phonons or spin–orbit coupling, but for the values that name the coupling", "program": "The DFT code, with the basis correction and the off-diagonal terms from", "known_error": "In our tests on 40 compounds of Cu, G₀W₀ from r²SCAN with the basis correction and the self-energy's diagonal alone missed 26 measured band gaps by 0.3 eV on average (by 14% in the median) and by 0.8 at worst, and was too wide in 6 and too narrow in 20. It lay from 0.19 eV below to 0.78 eV above the 14 measured optical gaps, which excitons can lower, and differed from them by 7% in the median. Spin–orbit coupling was included in those tests."}, "notes": ["For the gap with spin–orbit coupling, each band edge is moved as the coupling moves it in r²SCAN.", "Excitons absorb light below this gap: by some tens of meV in a covalent semiconductor, by up to several tenths of an eV in an oxide, and by 1 to 4 eV where molecular ions or separate groups, such as NO₂⁻ or VO₄³⁻, hold them.", "Coordinates of k are in the reciprocal axes of the conventional cell.", "The remaining notes are on the crystal's structure and ground state.", "r²SCAN binds monovalent Cu in oxides too weakly against divalent Cu and the metal, by about 0.1 eV for each Cu atom in our test against measurement. So it makes Cu₂O unstable against CuO and Cu, though the real one is stable."], "structure": {"cell": {"a": 7.235, "b": 7.453, "c": 7.653, "alpha": 115.33, "beta": 115.44, "gamma": 90.98}, "sites": [["La", "2i", 0.1797, 0.2823, 0.4537], ["Cu", "2i", 0.2252, 0.6914, -0.0341], ["W", "2i", 0.2703, 0.2999, 0.0312], ["W", "2i", 0.3565, 0.9002, 0.7074], ["O", "2i", 0.052, 0.3092, 0.0883], ["O", "2i", 0.1495, 0.9962, 0.8041], ["O", "2i", 0.1802, 0.6476, 0.5567], ["O", "2i", 0.1987, 0.371, 0.8189], ["O", "2i", 0.2942, 0.9856, 0.5136], ["O", "2i", 0.3883, 0.1683, 0.2531], ["O", "2i", 0.4611, 0.5292, 0.2636], ["O", "2i", 0.4814, 0.8261, 0.0116]], "relaxed_in": "r²SCAN", "starting_structure": "a measured one from the Crystallography Open Database"}, "values": {"band_gap_eV": 2.73, "gap_type": "indirect, but nearly direct", "valence_top_at": "zone-boundary point k = (0, 0.5, 0)", "conduction_bottom_at": "near k = (0.28, −0.22, 0.22)", "least_direct_gap_eV": 2.76, "least_direct_gap_at": "zone-boundary point k = (0, 0.5, −0.5)", "numerical_error_eV": 0.25, "quasiparticle_weight_at_valence_top": 0.63, "quasiparticle_weight_at_conduction_bottom": 0.76, "gap_between_the_same_states_in_r²SCAN_eV": 1.5, "gap_between_the_same_states_with_bare_exchange_eV": null, "band_gap_with_spin_orbit_eV": 2.68, "least_direct_gap_with_spin_orbit_eV": 2.7}, "ground_state": {"method": "r²SCAN", "program": "dft", "energy_above_hull_meV_per_atom": 13, "band_gap_eV": 1.5, "band_gap_with_spin_orbit_eV": 1.45, "magnetic_order": "none"}, "notes_on_the_results": {"notes": ["Other k-points, in another valley or along a flat band, lie so near an edge in energy that whether the gap is direct is too close to tell. Taken at face value, the valence band is about as high at the zone-boundary point k = (0, 0.5, −0.5) as at the zone-boundary point k = (0, 0.5, 0), and the conduction band is 0.03 eV higher at the zone-boundary point k = (0.5, 0, 0) than at a point near k = (0.28, −0.22, 0.22).", "On 18 k-points, with the screening and the empty bands cut off at 100 eV, G₀W₀'s gap is an unconverged 2.69 eV between the two states that form the edges with the basis correction, but before the bands mix. Extrapolating the mesh, from 8 and 18 points, changes that by 0.00 eV. The DFT code's own correction for the incomplete basis, taken from two further runs on that finer mesh, one without it and one with it and with the program's own choice of bands and screening cutoff, changes it by +0.09 eV. The self-energy's off-diagonal terms, which let the bands mix, are from one more run on that mesh, with more bands, and change the gap by −0.06 eV. An edge lies between the mesh's points, where the correction is interpolated. The numerical error is about ±0.25 eV, mostly from the basis. The basis's share of that error isn't measured for this crystal, but is taken as 40% of the correction, and at least 0.25 eV. That of the mixing is taken as 1% of the gap.", "An edge lies at a k-point that only the coarser mesh has, so the gap with bare exchange isn't given.", "r²SCAN can mix the empty f levels of La with the d levels, which the off-diagonal terms can undo.", "The weights Z, the gaps between the same states and any remark on the bands' order are for the states before they mix.", "The compact d and f levels of Cu and La converge very slowly with the basis in GW, so where they form a band edge, the gap rests on the DFT code's correction for that basis, and may be off by a few tenths of an eV.", "The quasiparticle equation is linearised, but for the off-diagonal terms' effect, which is the difference between its roots with and without them. The weights Z are from the runs without the basis correction.", "The DFT code gives the quasiparticle levels and their correction for the basis, and our own scripts extrapolate them in k-points and interpolate them onto a denser mesh of k-points."]}, "run_times": {"this_property": ["G₀W₀@r²SCAN quasiparticle energies with their ground state (24 atoms, 2×2×2 k-mesh, 847 bands, 100 eV screening cutoff): 94 s on 4 vCPUs (AMD EPYC).", "G₀W₀@r²SCAN quasiparticle energies with their ground state (24 atoms, 18 k-points, 847 bands, 100 eV screening cutoff): 46 s on 16 vCPUs (AMD EPYC).", "r²SCAN single point with band energies, 2 runs (24 atoms, 36 k-points): 8 s (bands at 2 k-points) and 9 s (bands at 8 k-points) on 16 vCPUs (AMD EPYC).", "G₀W₀@r²SCAN quasiparticle energies without the basis correction, with their ground state (24 atoms, 18 k-points, 847 bands, 100 eV screening cutoff): 85 s on 4 vCPUs (Intel Xeon).", "G₀W₀@r²SCAN quasiparticle energies with the basis correction, with their ground state (24 atoms, 18 k-points, 574 bands, 100 eV screening cutoff): 93 s on 4 vCPUs (Intel Xeon).", "G₀W₀@r²SCAN quasiparticle energies with the basis correction and off-diagonal terms, with their ground state (24 atoms, 18 k-points, 724 bands, 100 eV screening cutoff): 17 min on 4 vCPUs (Intel Xeon).", "r²SCAN+SOC single point with band energies (24 atoms, 36 k-points, with a search for the band edges over many further k-points): 43 s on 16 vCPUs (AMD EPYC).", "Together these used 1.9 vCPU-hours."]}}